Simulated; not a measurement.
{"formula": "Y3Mg4Au4", "space_group": "Immm", "property": "relaxed structure and formation energy", "method": {"name": "r²SCAN", "program": "our DFT code", "known_error": "On alloys and other crystals with few anions or none in our tests, it missed measured formation enthalpies by 0.05 eV per atom and volumes by 1.5% on average. Its competing phases and elements may have used any of our builds. Put on one zero, their energies agreed within 0.13 meV per atom in nine of ten, but about one magnetic run in fifty ended in another state."}, "notes": ["A learned potential took the relaxation's first steps, and DFT finished it. No distortion of lower symmetry was looked for, except any that an order of spins or orbitals brings, so the crystal may be unstable against one.", "The values with spin–orbit coupling rest on a further run, with no atom moved. All the others leave it out. In our tests on six compounds, our DFT code and VASP differed by 0.01 eV per atom on average in the coupling's effect on the formation energy.", "The hull is built from a list of measured and predicted phases of these elements, in the same method. Most of those were relaxed by a learned potential and then loosely by DFT, which in a few left the potential's cell as it was.", "In our tests the cohesive energies of 22 transition metals missed by 0.4 eV per atom on average, and a compound carries its elements' errors in proportion.", "The states at the Fermi level are averaged over about 0.1 eV.", "A label such as Y1 counts that element's sites, in the structure's order.", "The formation energy is relative to hcp Y (ferromagnetic in r²SCAN, unlike the real metal; the moments lower that metal by about 40 meV per Y atom), hcp Mg and fcc Au.", "Our list of phases has no other structure of this formula, so none was compared."], "values": {"formation_energy_eV_per_atom": -0.69, "energy_above_hull_meV_per_atom": 31, "cohesive_energy_eV_per_atom": 3.68, "band_gap_eV": 0.0, "states_at_fermi_level_per_eV_per_atom": 0.71, "unenhanced_sommerfeld_coefficient_mJ_per_K2_per_mol_of_atoms": 1.67, "density_g_per_cm3": 7.81, "volume_Å3_per_atom": 22.28, "magnetic_order": "none", "formation_energy_with_spin_orbit_eV_per_atom": -0.72, "band_gap_with_spin_orbit_eV": 0.0, "states_at_fermi_level_with_spin_orbit_per_eV_per_atom": 0.66, "dimensions_of_bonding": 3, "is_polar": false, "nearest_neighbours_Å": {"Mg–Au": 2.71, "Y–Au": 3.01}, "neighbours": {"Y1": "6 Au (4 at 3.09 and 2 at 3.74 Å) and 8 Mg at 3.64 Å", "Y2": "6 Au (2 at 3.01 and 4 at 3.08 Å), 4 Mg at 3.32 Å and 1 Y at 3.44 Å", "Mg": "4 Au (2 at 2.71, 1 at 2.80 and 1 at 2.86 Å), 3 Mg (1 at 3.07 and 2 at 3.26 Å) and 5 Y (2 at 3.32, 2 at 3.64 and 1 at 3.70 Å)", "Au1": "2 Mg at 2.80 Å (144° apart), 6 Y (4 at 3.08 and 2 at 3.09 Å) and 1 Au at 3.31 Å", "Au2": "6 Mg (4 at 2.71 and 2 at 2.86 Å) and 3 Y (2 at 3.01 and 1 at 3.74 Å)"}, "lowest_mixture_of_other_formulas": [{"formula": "YMgAu", "space_group": "P-62m", "share_of_atoms": 0.545, "formation_energy_eV_per_atom": -0.738, "structure_is_from": "the Materials Project"}, {"formula": "YMg3Au2", "space_group": "Pmc2_1", "share_of_atoms": 0.273, "formation_energy_eV_per_atom": -0.622, "structure_is_from": "Alexandria"}, {"formula": "YMgAu2", "space_group": "P6_3/mmc", "share_of_atoms": 0.182, "formation_energy_eV_per_atom": -0.819, "structure_is_from": "OQMD"}], "energy_above_that_mixture_meV_per_atom": 31}, "structure": {"cell": {"a": 3.899, "b": 8.111, "c": 15.497}, "sites": [["Y", "2a", 0, 0, 0], ["Y", "4j", 0.5, 0, 0.389], ["Mg", "8l", 0, 0.3105, 0.3283], ["Au", "4h", 0, 0.204, 0.5], ["Au", "4i", 0, 0, 0.2414]], "relaxed_in": "r²SCAN", "before_relaxation": {"source": "a calculated one from the Alexandria database", "space_group": "Immm", "cell": {"a": 3.952, "b": 8.078, "c": 15.633}, "sites": [["Y", "2a", 0, 0, 0], ["Y", "4j", 0.5, 0, 0.3889], ["Mg", "8l", 0, 0.3099, 0.3293], ["Au", "4h", 0, 0.2031, 0.5], ["Au", "4i", 0, 0, 0.241]]}}, "notes_on_the_results": {"notes": ["No lower state came from starting with parallel or opposed spins."]}, "run_times": {"relaxation_and_ground_state": ["The learned potential PET-MAD, first guess at the structure, which DFT may not use (11 atoms): 10 s on 4 vCPUs (AMD EPYC).", "Our DFT code, r²SCAN single point, 9 runs (11 atoms): from 11 s (135 k-points, light settings) to 30 s (135 k-points, spin-polarised, light settings) on 4 vCPUs (AMD EPYC), summing to 2.7 min.", "Our DFT code, r²SCAN single point, 4 runs: from 9 s (11 atoms, 400 k-points) to 26 s (22 atoms, 96 k-points, spin-polarised, light settings) on 16 vCPUs (AMD EPYC), summing to 78 s.", "Our DFT code, r²SCAN relaxation, 2 runs (11 atoms): 10 s (160 k-points, 5 steps) and 18 s (400 k-points, 4 steps) on 16 vCPUs (AMD EPYC).", "Our DFT code, r²SCAN single point with band energies (11 atoms, 192 k-points, bands at 193 k-points): 17 s on 16 vCPUs (AMD EPYC).", "Our DFT code, r²SCAN single point with density of states (11 atoms, 80 k-points, 640-point k-mesh for the density of states): 11 s on 16 vCPUs (AMD EPYC).", "Our DFT code, r²SCAN+SOC single point with density of states (11 atoms, 80 k-points, 640-point k-mesh for the density of states): 36 s on 16 vCPUs (AMD EPYC).", "Together these used 57 vCPU-minutes."]}}